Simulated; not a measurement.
{"formula": "Y3C2", "space_group": "R-3c", "property": "optical response and colour of a metal", "method": {"name": "r²SCAN", "program": "dft", "known_error": "In our tests on 21 metals, its reflectance near 633 nm missed the measured one by 4 percentage points in the median, but by 19 to 28 in copper, TiN and AuAl₂, and in an earlier test by 38 in VN."}, "notes": ["The spectrum is that of independent particles, without local fields or spin–orbit coupling. The free electrons' damping isn't calculated, but taken as 0.1 eV. The transitions between bands are smeared by 0.1 eV, and their lifetimes, which would smooth peaks and dips, are left out.", "A reflectance is a flat surface's at normal incidence, and the colour is that of its mirror reflection in daylight. They and ε are means over polarisations. The film is free-standing and has that mean ε, and the sunlight is AM1.5G. The sphere is far smaller than the wavelength, and a value for a range is a mean over photon energy.", "These are the figures of the magnetic order that is given, and can change much with that order. The plasma energy and colour can be far off if the moments are false.", "The lowest plasmon is taken as the first energy at which ε₁ rises through zero with an ε₂ under 2, or under 5 if that zero is sharp. The strongest peak of energy loss can lie far higher. Over 8 eV ε₁ often grazes zero, so the plasmon can be many eV wide, and another zero could have counted. Its energy hasn't been tested against measurement."], "caution": "The crystal's structure or ground state is in some doubt; see the notes after the results.", "structure": {"cell": {"a": 6.195, "c": 17.762}, "sites": [["Y", "18e", 0.3127, 0, 0.25], ["C", "12c", 0, 0, 0.1561]], "relaxed_in": "r²SCAN", "starting_structure": "a calculated one from the Alexandria database"}, "values": {"unscreened_plasma_energy_of_free_electrons_eV": 1.89, "least_unscreened_plasma_energy_over_polarisations_eV": 1.13, "polarisation_of_plasmon_and_onset": "along c", "lowest_plasmon_eV": 11.42, "interband_onset_eV": null, "reflectance_percent": {"450 nm": 34, "550 nm": 39, "633 nm": 39, "650 nm": 39}, "permittivity_at_633_nm": {"ε1": 6.0, "ε2": 11}, "interband_ε2": {"0.5 eV": 10, "0.75 eV": 8.5, "1 eV": 12, "1.25 eV": 12, "1.5 eV": 15, "2 eV": 12, "3 eV": 8.4, "5 eV": 5.2}, "colour_CIELAB": {"L*": 68, "a*": -1, "b*": 6, "C*": 6}, "sunlight_absorbed_by_an_opaque_piece_percent": 60, "daylight_through_a_10_nm_film_percent": 38, "width_of_hyperbolic_range_eV": 0.03, "absorption_of_a_small_sphere_in_water_um2_per_um3": {"400 to 700 nm": 17, "700 to 1350 nm": 5.9}, "mean_interband_ε2_from_800_to_2500_nm": 11}, "ground_state": {"method": "r²SCAN", "program": "dft", "energy_above_hull_meV_per_atom": 97, "magnetic_order": "ferromagnetic"}, "notes_on_the_results": {"notes": ["The free electrons' plasma energy is 1.89 eV (1.1 across c and 2.9 along c). The plasmon is given for light polarised along c, where the crystal conducts best. That polarisation's ε₁ first rises through zero at 0.80 eV, but with an ε₂ of 12 that is too damped to count as a plasmon. The lowest zero that is sharp, or has little loss, is the plasmon at 11.42 eV.", "Up to 8 eV, the mean ε₂ of the transitions between bands has local peaks of 15 at 1.6 eV, 9.5 at 3.8 eV and 6.6 at 7.2 eV. For light polarised along c, the ε₂ of the transitions between bands is already over 1 at 0.3 eV, the lowest energy that is looked at, so no onset is given. A clear window, in which it stays under 1 just above the plasmon, is looked for only where the plasmon lies under 5 eV.", "At 633 nm, depending on the polarisation, it reflects 39% across c and 37% along c, a contrast of 2 points.", "The absorption of a small sphere of it in water has no strong, clear peak between 0.5 and 5 eV, but rises to 56 μm² per μm³ by 5 eV. The sphere's plasmon needs ε₁ near −3.5 and a small ε₂.", "From 0.3 eV, the lowest energy that is looked at, to 0.79 eV, ε₁ is negative for one polarisation and positive for another, and that is the widest of several such stretches. But to count as hyperbolic it has to be larger in size than ε₂ in both, and no such range is 0.05 eV wide. Within that stretch it comes nearest at 0.31 eV, where ε is 8.9 + 8.3i across c and −56 + 53i along c.", "The remaining notes are on the crystal's structure and ground state.", "Another structure of this formula, one from Alexandria in space group P-3m1, lies 87 meV per atom below the crystal.", "DFT often gives a metal weak moments that the real one lacks, so this one's may not be real."]}, "run_times": {"this_property": ["r²SCAN single point with independent-particle optics (10 atoms, 448 k-points, 129 bands, k·p interpolation between the k-points, spin-polarised): 51 s on 16 vCPUs (AMD EPYC)."]}}